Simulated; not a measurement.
{"formula": "Na2PrSmSe4", "space_group": "P2/m", "property": "effective masses", "method": {"name": "r²SCAN+rVV10 without spin–orbit coupling or phonons, as the bare bands' conductivity masses, averaged over each edge's carriers at 300 K", "program": "Our DFT code and BoltzTraP2 26.3.1", "known_error": "We have no test with 4f electrons in the core, and in our tests against HSE06 with spin–orbit coupling, r²SCAN's mean masses were 8% off for the electrons of 12 semiconductors and 13% off for the holes of nine, which were mostly too light."}, "notes": ["A carrier's mass is the harmonic mean over directions.", "The distance to the next band is the least at one k-point, among the states within 0.1 eV of the edge.", "Real 4f levels, which are left out, can lie within the gap, and then take the place of a band edge.", "Coordinates of k are in the reciprocal axes of the conventional cell.", "The remaining notes are on the crystal's structure and ground state.", "Pr and Sm are calculated as trivalent, with their 4f electrons held in the core, so those moments and levels are left out. Their PAW files are pslibrary's, regenerated with an added f projector that was set by agreement with VASP.", "Sm's empty 4f level may really lie below the conduction band, and narrow the gap.", "The gap in r²SCAN+rVV10 is usually too narrow, unless a real 4f level lies inside it."], "values": {"electron_mass_mₑ": 0.52, "electron_masses_by_direction_mₑ": {"at 6° from a": 0.46, "along b": 0.48, "at 6° from the normal to the ab plane": 0.66}, "electron_density_of_states_mass_mₑ": 0.89, "effective_density_of_conduction_states_at_300_K_per_cm3": 2.1e+19, "conduction_bottom_at": "zone-boundary point k = (0.5, 0.5, −0.5)", "distance_to_the_next_conduction_band_eV": 0.03, "hole_mass_mₑ": 1.1, "hole_masses_by_direction_mₑ": {"normal to the ab plane": 0.74, "along a": 1.5, "along b": 1.5}, "hole_density_of_states_mass_mₑ": 3.5, "effective_density_of_valence_states_at_300_K_per_cm3": 1.6e+20, "valence_top_at": "Γ", "distance_to_the_next_valence_band_eV": 0.0}, "structure": {"cell": {"a": 7.339, "b": 4.236, "c": 7.301, "beta": 109.57}, "sites": [["Na", "1a", 0, 0, 0], ["Na", "1e", 0.5, 0.5, 0], ["Pr", "1f", 0, 0.5, 0.5], ["Sm", "1g", 0.5, 0, 0.5], ["Se", "2m", 0.2518, 0, 0.7411], ["Se", "2n", 0.2584, 0.5, 0.2615]], "relaxed_in": "r²SCAN+rVV10", "starting_structure": "a calculated one from the Alexandria database"}, "ground_state": {"method": "r²SCAN+rVV10", "program": "our DFT code", "energy_above_hull_meV_per_atom": 2, "magnetic_order_without_4f_moments": "none"}, "notes_on_the_results": {"notes": ["Two bands meet at the valence top, to within 5 meV."]}, "run_times": {"this_property": ["Our DFT code, r²SCAN+rVV10 single point with band energies, 5 runs (8 atoms, 48 k-points): from 4 s (bands at 78 k-points) to 14 s (bands at 293 k-points) on 16 vCPUs, summing to 53 s.", "Our DFT code, r²SCAN+rVV10 single point with band energies (8 atoms, 48 k-points, bands at 10 k-points): 13 s on 4 vCPUs (Intel Xeon).", "BoltzTraP2, band interpolation and Boltzmann transport (8 atoms, 5 bands, 608 irreducible k-points): 41 s on 4 vCPUs (AMD EPYC).", "Together these used 18 vCPU-minutes."]}}